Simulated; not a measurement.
{"series": "Substitutional Sn at the 90° Shockley partial (single period) in diamond-cubic elements", "what_changes": "the host", "about": "These values are gathered from the members' own records, and the series may have further members that aren't given here. A pair of members is compared in the methods that have both. The methods disagree on it if two put it in opposite orders, each by more than any stated margin, and it's otherwise too close to tell if one is within that margin. Signs are counted likewise. A percentage is null where the mean size is within the margin. Agreement between methods doesn't show that they're right.", "quantities": [{"quantity": "the binding energy at the best place found, with the Fermi level at mid-gap unless a note says otherwise, in eV (positive for attraction)", "methods_and_checks": ["Plane-wave PAW DFT, on periodic arrays of dislocations 1 to 4 nm apart. r²SCAN relaxed the structures, and the other methods are single points. This kind of calculation missed its small check against measurements. In Si, r²SCAN binds neutral O 44% and neutral B 90% more strongly than measured, and neutral Au 53% more weakly, though measurements average over sites. A weaker check of sites, mostly against images of nitride alloys, passed with 9 of 10: in eight cases in GaN, AlN and diamond (four from one experiment) r²SCAN puts the solute on the observed side of the core, as its size alone would, and in GaN it picks the dislocation that gathers more Al, but not the one that gathers more Mg. Binding energies in other hosts, and the charge levels, are unchecked."], "members": [{"member": "Si", "r²SCAN": 0.48, "HSE06": 0.49, "dielectric-dependent r²SCAN hybrid": 0.49}, {"member": "Ge", "note": "Its record lists doubts.", "r²SCAN": 0.35, "HSE06": 0.35, "dielectric-dependent r²SCAN hybrid": 0.36}], "agreement": {"margin": 0.03, "all methods": {"on_each_member's_sign": {"agree": 2, "disagree": 0}, "on_each_pair's_order": {"agree": 1, "disagree": 0}}, "HSE06 against r²SCAN": {"on_each_member's_sign": {"agree": 2, "disagree": 0}, "on_each_pair's_order": {"agree": 1, "disagree": 0}, "mean_difference": 0.005, "mean_absolute_difference_as_percent_of_the_mean_size": 1.2, "mean_absolute_difference_in_changes_between_members_as_percent_of_their_mean_size": 7.7}, "dielectric-dependent r²SCAN hybrid against r²SCAN": {"on_each_member's_sign": {"agree": 2, "disagree": 0}, "on_each_pair's_order": {"agree": 1, "disagree": 0}, "mean_difference": 0.01, "mean_absolute_difference_as_percent_of_the_mean_size": 2.4, "mean_absolute_difference_in_changes_between_members_as_percent_of_their_mean_size": 0.0}}}]}